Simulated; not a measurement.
{"formula": "Cs2InAlCl6", "space_group": "Fm-3m", "property": "band gap", "method": {"name": "HSE06, without phonons or spin–orbit coupling, but for the values that name the coupling", "program": "dft", "known_error": "In our tests on 31 oxides and halides of Zn, Cd, Ga, In, Ge, Sn or Sb, HSE06's gap was nearly always narrower than the measured one, by 0.55 eV on average."}, "structure": {"cell": {"a": 10.615}, "sites": [["Cs", "8c", 0.25, 0.25, 0.25], ["In", "4a", 0, 0, 0], ["Al", "4b", 0.5, 0.5, 0.5], ["Cl", "24e", 0.2802, 0, 0]], "relaxed_in": "r²SCAN+rVV10", "starting_structure": "a calculated one from the Materials Project"}, "values": {"band_gap_eV": 3.51, "gap_type": "indirect", "valence_top_at": "X", "conduction_bottom_at": "L", "least_direct_gap_eV": 3.98, "least_direct_gap_at": "L", "band_gap_with_spin_orbit_eV": 3.49}, "ground_state": {"method": "r²SCAN+rVV10", "program": "dft", "energy_above_hull_meV_per_atom": 48, "band_gap_eV": 3.07, "magnetic_order": "none"}, "notes_on_the_results": {"notes": ["The gap with spin–orbit coupling is HSE06's, less the 0.02 eV that the coupling takes from the gap in r²SCAN on this structure."]}, "run_times": {"this_property": ["HSE06 single point with band energies (10 atoms, 16 k-points, bands at 2 k-points): 7 s on 16 vCPUs (Intel Xeon).", "r²SCAN single point, 2 runs (10 atoms): 5 s (3×3×3 k-mesh) and 8 s (5×5×5 k-mesh) on 4 vCPUs (Intel Xeon).", "r²SCAN single point with band energies, 2 runs (10 atoms, 3×3×3 k-mesh): 10 s (bands at 6 k-points) and 14 s (bands at 22 k-points) on 4 vCPUs (Intel Xeon).", "r²SCAN+SOC single point with band energies (10 atoms, 3×3×3 k-mesh, with a search for the band edges over many further k-points): 8 s on 16 vCPUs (Intel Xeon).", "Together these used 6.5 vCPU-minutes.", "Of these, the runs added for a study of the band edges with spin–orbit coupling (methods run: r²SCAN, r²SCAN+SOC) used 4.6 vCPU-minutes.", "A calculation may also rest on runs that weren't added for it."]}}